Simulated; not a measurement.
{"material": "ScZn on InGaP₂(001)", "family": "metallic compounds on III–V and II–VI semiconductors", "design": {"semiconductor": "InGaP2", "face": "(001)", "contact": "ScZn"}, "name": "ScZn on InGaP₂(001)", "semiconductor": "InGaP2", "semiconductor_face": "(001)", "contact": "ScZn", "contact_structure": "relaxed from COD 1527719", "contact_space_group": "Pm-3m", "spin": "none, so any magnetic order is left out", "terminating_element": null, "segregated_element": null, "method": "Periodic cells of alternating semiconductor and contact, each with two interfaces and its own orientation of the contact, which takes the strain. The learned potential PET-MAD chose each cell's endings and arrangement. Our DFT code then relaxed all but the semiconductor's middle in r²SCAN (PAW, 480 eV). A barrier joins r²SCAN's Fermi level to the bulk's HSE06 band edges through the electrostatic potential in that middle, with spin–orbit coupling in the valence edge. It and the interface energy are means of the cell's two interfaces. The interface energy is against the bulk semiconductor and the strained contact, whose strain energy is the learned potential's, at the chemical potentials given, which are in the middle of any range that is left free, and against the pure element for any added atoms. That with no reservoir has each cell at the potentials that favour it least, of those that the two crystals allow with the difference between the two mixed elements held as given. A relaxation has settled once its forces are under 0.12 eV/Å and the next step promises under 0.03 eV, or once they are under 0.35 eV/Å and two steps have gained under 0.03 eV.", "check_against_measurements": {"summary": "This method failed its comparison with measurements on such contacts. Against 47 published barriers of cleanly laid contacts on III–V crystals, nearly all pure metals and two on an antimony-covered face, it was 0.30 eV off (root mean square), and 0.19 eV too low on average. The difference between two contacts on one crystal was 0.22 eV off, which is worse than the 0.17 eV of predicting none, though the difference between two semiconductors under one metal did beat that. These compounds, the ordered alloys and interface energies are unchecked. So these values are this method's, and aren't known to be a real contact's.", "properties": {}}, "notes": ["every interface is clean and at 0 K; the search lets the outer 3 to 4 Å of each crystal mix, which for a reactive metal can take up most or all of the contact, as that may be only 11 Å thick", "the search is short and can miss the lowest arrangement, and the barriers have no image lowering or band bending", "the k-mesh is shifted to leave out the zone's centre, so states at a band's very edge aren't sampled; a negative barrier means that the Fermi level lies in the band, and its size is rough", "VASP supplied the band edges' small steps from the k-mesh to the true extrema, and the spin–orbit shift", "the two mixed elements' chemical potentials differ as the energies of formation of InP and GaP do, or as nearly as the contact allows", "InGaP₂ is an ordered crystal, which stands for the alloy with equal parts"], "caution": "Some of these results are doubtful; see the notes after them.", "electron_barrier_eV": 0.7, "hole_barrier_eV": 1.04, "hse06_band_gap_eV": 1.73, "interface_energy_J_per_m2": -0.74, "interface_energy_with_no_reservoir_J_per_m2": -0.3, "values_are": "means over the cells", "cells_without_a_result": 0, "barrier_standard_error_eV": 0.09, "barrier_standard_error_is": "from the difference between a cell's two interfaces", "chemical_potentials_against_the_elements_eV": {"In": -0.35, "Ga": -0.64, "P": -0.35, "Sc": -0.43, "Zn": -0.43}, "cells": [{"contact_face": "(111)", "contact_strains_percent": [2.0, -1.9], "area_angstrom2": 96.1, "formula": "Ga24In24P55Sc38Zn30", "electron_barrier_eV": 0.69, "hole_barrier_eV": 1.05, "interface_energy_J_per_m2": -0.69, "rough_electron_barriers_at_the_semiconductors_upper_and_lower_faces_from_the_field_in_its_middle_eV": [0.79, 0.59], "depth_of_the_deepest_atom_whose_bonding_differs_from_the_bulks_angstrom": 4.2, "k_mesh": [4, 2, 1], "largest_force_eV_per_angstrom": 0.088, "relaxation_settled": true, "thickest_mixed_layer_angstrom": 2.3, "contact_atoms": 68, "contact_atoms_over_3.6_angstrom_from_the_semiconductors": 33, "structure_from_the_learned_potential": {"lattice_angstrom": [[-8.004, 0.0, 0.0], [-4.002, -12.006, 0.0], [-1.091, -2.802, 37.201]], "species": ["Zn", "Zn", "Zn", "Zn", "Zn", "Sc", "Sc", "Sc", "Sc", "Zn", "Zn", "Zn", "Sc", "Zn", "Zn", "Sc", "Sc", "Sc", "Sc", "Sc", "P", "P", "P", "P", "P", "P", "P", "Sc", "In", "In", "In", "In", "In", "In", "P", "P", "P", "P", "P", "P", "Ga", "Ga", "Ga", "Ga", "Ga", "Ga", "P", "P", "P", "P", "P", "P", "In", "In", "In", "In", "In", "In", "P", "P", "P", "P", "P", "P", "Ga", "Ga", "Ga", "Ga", "Ga", "Ga", "P", "P", "P", "P", "P", "P", "In", "In", "In", "In", "In", "In", "P", "P", "P", "P", "P", "P", "Ga", "Ga", "Ga", "Ga", "Ga", "Ga", "P", "P", "P", "P", "P", "P", "In", "In", "In", "In", "In", "In", "P", "P", "P", "P", "P", "Ga", "Ga", "Ga", "P", "Ga", "Ga", "Sc", "Sc", "Sc", "Sc", "P", "P", "P", "P", "P", "Sc", "Sc", "Sc", "P", "Ga", "Zn", "Zn", "Zn", "Zn", "Zn", "Sc", "Sc", "Sc", "Sc", "Sc", "Zn", "Zn", "Zn", "Zn", "Zn", "Sc", "Sc", "Sc", "Sc", "Sc", "Zn", "Zn", "Zn", "Zn", "Zn", "Sc", "Sc", "Sc", "Sc", "Sc", "Zn", "Zn", "Zn", "Zn", "Zn", "Sc", "Sc", "Sc", "Sc", "Sc"], "cartesian_positions_angstrom": [[-7.252, -9.025, -15.512], [-11.14, -11.676, -15.62], [-3.526, -2.345, -15.635], [-3.41, -6.626, -15.548], [-7.313, -4.373, -15.494], [-4.489, -9.297, -14.892], [-0.807, -1.876, -14.963], [-8.388, -11.625, -14.987], [-8.73, -6.825, -14.626], [-6.015, -2.029, -14.304], [-5.966, -6.934, -14.278], [-2.045, -4.404, -14.265], [-4.792, -4.473, -14.117], [-9.727, -9.394, -13.871], [-5.771, -11.468, -13.73], [-3.353, -1.851, -12.726], [-3.584, -7.193, -12.588], [-10.756, -11.924, -12.542], [-6.892, -8.903, -12.39], [-7.866, -3.85, -12.489], [-8.105, -11.23, -12.486], [-4.39, -9.8, -12.347], [-0.875, -1.388, -12.333], [-6.068, -5.918, -12.099], [-5.717, -2.522, -11.963], [-2.52, -4.494, -11.888], [-9.338, -8.102, -11.619], [-4.617, -4.288, -10.498], [-9.917, -10.167, -9.953], [-9.858, -6.171, -9.934], [-1.902, -0.999, -9.863], [-6.149, -7.185, -9.803], [-5.897, -10.144, -9.751], [-6.08, -1.124, -9.76], [-3.968, -2.031, -8.557], [-4.038, -6.064, -8.502], [-7.937, -6.03, -8.342], [-8.038, -1.923, -8.36], [-8.006, -10.03, -8.261], [-3.87, -9.977, -8.259], [-8.06, -8.038, -6.979], [-7.984, -3.95, -7.077], [-3.996, -8.026, -6.986], [-4.008, -3.989, -7.092], [-8.004, -12.027, -7.005], [0.033, 0.023, -6.962], [-10.027, -7.981, -5.683], [-2.001, -4.009, -5.784], [-6.02, -7.989, -5.726], [-5.991, -3.999, -5.762], [-9.979, -12.031, -5.688], [-5.996, -12.018, -5.715], [-10.005, -10.005, -4.164], [-2.001, -6.003, -4.164], [-6.003, -10.005, -4.164], [-6.003, -6.003, -4.164], [-6.003, -2.001, -4.164], [-2.001, -2.001, -4.164], [-8.004, -10.005, -2.616], [-8.004, -6.003, -2.616], [-4.002, -10.005, -2.616], [-4.002, -6.003, -2.616], [-4.002, -2.001, -2.616], [-8.004, -2.001, -2.616], [-8.004, -8.004, -1.308], [-8.004, -4.002, -1.308], [-4.002, -8.004, -1.308], [-4.002, -4.002, -1.308], [-8.004, -12.006, -1.308], [0.0, 0.0, -1.308], [-10.005, -8.004, 0.0], [-2.001, -4.002, 0.0], [-6.003, -8.004, 0.0], [-6.003, -4.002, 0.0], [-10.005, -12.006, 0.0], [-6.003, -12.006, 0.0], [-10.005, -10.005, 1.549], [-2.001, -6.003, 1.549], [-6.003, -10.005, 1.549], [-6.003, -6.003, 1.549], [-6.003, -2.001, 1.549], [-2.001, -2.001, 1.549], [-8.004, -10.005, 3.098], [-8.004, -6.003, 3.098], [-4.002, -10.005, 3.098], [-4.002, -6.003, 3.098], [-4.002, -2.001, 3.098], [-8.004, -2.001, 3.098], [-8.004, -8.004, 4.406], [-8.004, -4.002, 4.406], [-4.002, -8.004, 4.406], [-4.002, -4.002, 4.406], [-8.004, -12.006, 4.406], [0.0, 0.0, 4.406], [-9.982, -7.933, 5.753], [-2.009, -4.09, 5.721], [-6.014, -7.969, 5.707], [-5.989, -3.967, 5.73], [-9.998, -12.014, 5.704], [-6.02, -12.083, 5.702], [-6.022, -10.035, 7.123], [-9.929, -9.985, 7.176], [-2.095, -2.107, 7.238], [-6.402, -5.955, 7.276], [-5.906, -1.962, 7.302], [-9.491, -5.992, 7.411], [-3.989, -10.122, 8.662], [-8.038, -2.059, 8.717], [-4.1, -5.952, 8.776], [-7.982, -10.117, 8.921], [-3.971, -1.908, 8.964], [-7.047, -8.16, 9.812], [-4.363, -8.079, 9.693], [-4.494, -12.091, 9.91], [-8.26, -6.052, 10.364], [-2.973, -0.033, 10.204], [-8.341, -3.683, 10.396], [-5.785, -6.262, 11.359], [-2.696, -5.617, 10.904], [-4.845, -1.965, 11.406], [-9.029, -10.233, 11.462], [-10.847, -12.083, 11.666], [-2.417, -3.197, 11.816], [-2.904, -8.124, 11.894], [-6.82, -8.818, 12.164], [-6.602, -3.887, 12.086], [-4.552, -10.076, 12.299], [-8.623, -7.14, 12.752], [-8.272, -2.031, 12.714], [-7.67, -12.057, 12.79], [-4.267, -4.537, 13.141], [-1.702, -4.558, 13.776], [-6.089, -7.529, 14.052], [-10.165, -9.253, 14.017], [-5.82, -2.574, 14.052], [-5.521, -11.936, 14.119], [-10.629, -11.93, 14.423], [-3.171, -2.118, 14.434], [-7.473, -9.992, 14.466], [-3.413, -6.854, 14.381], [-7.029, -4.961, 14.616], [-4.579, -9.571, 15.295], [-8.455, -2.361, 15.531], [-8.546, -7.356, 15.61], [-4.433, -4.542, 15.805], [-8.334, -12.033, 16.093], [-5.588, -11.976, 16.758], [-9.943, -9.596, 16.681], [-5.81, -7.265, 16.737], [-1.696, -4.749, 16.538], [-5.876, -2.306, 16.715], [-7.192, -9.686, 17.43], [-3.073, -7.09, 17.412], [-7.079, -4.76, 17.501], [-3.122, -2.376, 17.445], [-10.994, -11.973, 17.685], [-8.45, -2.371, 18.614], [-8.35, -12.035, 18.779], [-4.458, -9.545, 18.586], [-8.427, -7.207, 18.517], [-4.425, -4.78, 18.6], [-5.685, -11.93, 19.537], [-9.755, -9.647, 19.555], [-5.715, -7.141, 19.759], [-1.76, -4.809, 19.364], [-5.772, -2.402, 19.467], [-7.15, -4.84, 20.31], [-2.99, -2.38, 20.422], [-11.026, -11.957, 20.523], [-7.097, -9.486, 20.33], [-3.018, -7.241, 20.309]]}, "structure_relaxed_in_r2scan": {"lattice_angstrom": [[-8.004, 0.0, 0.0], [-4.002, -12.006, 0.0], [-1.079, -2.8, 37.137]], "species": ["Zn", "Zn", "Zn", "Zn", "Zn", "Sc", "Sc", "Sc", "Sc", "Zn", "Zn", "Zn", "Sc", "Zn", "Zn", "Sc", "Sc", "Sc", "Sc", "Sc", "P", "P", "P", "P", "P", "P", "P", "Sc", "In", "In", "In", "In", "In", "In", "P", "P", "P", "P", "P", "P", "Ga", "Ga", "Ga", "Ga", "Ga", "Ga", "P", "P", "P", "P", "P", "P", "In", "In", "In", "In", "In", "In", "P", "P", "P", "P", "P", "P", "Ga", "Ga", "Ga", "Ga", "Ga", "Ga", "P", "P", "P", "P", "P", "P", "In", "In", "In", "In", "In", "In", "P", "P", "P", "P", "P", "P", "Ga", "Ga", "Ga", "Ga", "Ga", "Ga", "P", "P", "P", "P", "P", "P", "In", "In", "In", "In", "In", "In", "P", "P", "P", "P", "P", "Ga", "Ga", "Ga", "P", "Ga", "Ga", "Sc", "Sc", "Sc", "Sc", "P", "P", "P", "P", "P", "Sc", "Sc", "Sc", "P", "Ga", "Zn", "Zn", "Zn", "Zn", "Zn", "Sc", "Sc", "Sc", "Sc", "Sc", "Zn", "Zn", "Zn", "Zn", "Zn", "Sc", "Sc", "Sc", "Sc", "Sc", "Zn", "Zn", "Zn", "Zn", "Zn", "Sc", "Sc", "Sc", "Sc", "Sc", "Zn", "Zn", "Zn", "Zn", "Zn", "Sc", "Sc", "Sc", "Sc", "Sc"], "cartesian_positions_angstrom": [[-7.224, -9.039, -15.459], [-11.122, -11.673, -15.613], [-3.5, -2.265, -15.654], [-3.417, -6.63, -15.556], [-7.308, -4.379, -15.565], [-4.459, -9.311, -14.841], [-0.776, -1.882, -14.932], [-8.388, -11.559, -14.906], [-8.71, -6.818, -14.671], [-6.005, -1.969, -14.267], [-5.952, -6.924, -14.258], [-2.056, -4.418, -14.187], [-4.799, -4.441, -14.211], [-9.731, -9.333, -13.851], [-5.761, -11.471, -13.676], [-3.324, -1.842, -12.746], [-3.537, -7.114, -12.617], [-10.733, -11.886, -12.499], [-6.879, -8.894, -12.401], [-7.815, -3.902, -12.5], [-8.059, -11.278, -12.379], [-4.386, -9.776, -12.29], [-0.812, -1.416, -12.323], [-5.976, -5.929, -12.106], [-5.676, -2.534, -11.988], [-2.468, -4.435, -11.854], [-9.298, -8.032, -11.67], [-4.572, -4.286, -10.51], [-9.948, -10.15, -10.053], [-9.877, -6.191, -9.927], [-1.914, -1.04, -9.888], [-6.156, -7.216, -9.814], [-5.918, -10.192, -9.767], [-6.124, -1.156, -9.766], [-3.995, -2.044, -8.541], [-4.06, -6.068, -8.492], [-7.94, -6.021, -8.349], [-8.065, -1.972, -8.346], [-8.044, -10.031, -8.299], [-3.874, -9.975, -8.282], [-8.071, -8.036, -7.007], [-8.0, -3.975, -7.064], [-4.004, -8.034, -6.995], [-4.02, -3.993, -7.097], [-8.021, -12.028, -7.031], [0.017, 0.01, -6.994], [-10.032, -7.987, -5.683], [-2.016, -4.014, -5.766], [-6.029, -7.993, -5.726], [-5.999, -4.004, -5.748], [-9.994, -12.028, -5.692], [-6.011, -12.012, -5.721], [-10.005, -10.005, -4.164], [-2.001, -6.003, -4.164], [-6.003, -10.005, -4.164], [-6.003, -6.003, -4.164], [-6.003, -2.001, -4.164], [-2.001, -2.001, -4.164], [-8.004, -10.005, -2.616], [-8.004, -6.003, -2.616], [-4.002, -10.005, -2.616], [-4.002, -6.003, -2.616], [-4.002, -2.001, -2.616], [-8.004, -2.001, -2.616], [-8.004, -8.004, -1.308], [-8.004, -4.002, -1.308], [-4.002, -8.004, -1.308], [-4.002, -4.002, -1.308], [-8.004, -12.006, -1.308], [0.0, 0.0, -1.308], [-10.005, -8.004, 0.0], [-2.001, -4.002, 0.0], [-6.003, -8.004, 0.0], [-6.003, -4.002, 0.0], [-10.005, -12.006, 0.0], [-6.003, -12.006, 0.0], [-10.005, -10.005, 1.549], [-2.001, -6.003, 1.549], [-6.003, -10.005, 1.549], [-6.003, -6.003, 1.549], [-6.003, -2.001, 1.549], [-2.001, -2.001, 1.549], [-8.004, -10.005, 3.098], [-8.004, -6.003, 3.098], [-4.002, -10.005, 3.098], [-4.002, -6.003, 3.098], [-4.002, -2.001, 3.098], [-8.004, -2.001, 3.098], [-8.004, -8.004, 4.406], [-8.004, -4.002, 4.406], [-4.002, -8.004, 4.406], [-4.002, -4.002, 4.406], [-8.004, -12.006, 4.406], [0.0, 0.0, 4.406], [-9.982, -7.936, 5.757], [-2.007, -4.094, 5.717], [-6.006, -7.974, 5.698], [-5.982, -3.965, 5.725], [-9.998, -12.009, 5.705], [-6.022, -12.092, 5.705], [-6.015, -10.037, 7.134], [-9.936, -9.987, 7.203], [-2.085, -2.123, 7.257], [-6.386, -5.965, 7.273], [-5.891, -1.956, 7.313], [-9.444, -5.994, 7.423], [-3.993, -10.097, 8.677], [-8.019, -2.061, 8.715], [-4.111, -5.923, 8.768], [-7.971, -10.1, 8.92], [-3.959, -1.935, 8.973], [-7.056, -8.12, 9.791], [-4.397, -8.043, 9.699], [-4.488, -12.085, 9.908], [-8.305, -6.06, 10.332], [-2.97, -0.029, 10.15], [-8.345, -3.684, 10.404], [-5.832, -6.228, 11.375], [-2.731, -5.613, 10.895], [-4.837, -1.982, 11.441], [-9.056, -10.214, 11.475], [-10.858, -12.072, 11.695], [-2.439, -3.199, 11.84], [-2.884, -8.114, 11.917], [-6.81, -8.792, 12.165], [-6.608, -3.857, 12.128], [-4.529, -10.034, 12.315], [-8.622, -7.129, 12.749], [-8.271, -2.034, 12.712], [-7.596, -12.018, 12.696], [-4.304, -4.53, 13.15], [-1.746, -4.553, 13.76], [-6.102, -7.54, 14.052], [-10.143, -9.248, 14.009], [-5.834, -2.568, 14.082], [-5.543, -11.915, 14.104], [-10.655, -11.918, 14.429], [-3.19, -2.1, 14.428], [-7.494, -9.977, 14.464], [-3.423, -6.864, 14.39], [-7.067, -4.975, 14.609], [-4.58, -9.557, 15.3], [-8.471, -2.382, 15.54], [-8.544, -7.382, 15.63], [-4.447, -4.517, 15.768], [-8.357, -12.024, 16.086], [-5.604, -11.992, 16.754], [-9.933, -9.611, 16.682], [-5.805, -7.251, 16.753], [-1.709, -4.737, 16.535], [-5.88, -2.304, 16.73], [-7.216, -9.689, 17.404], [-3.048, -7.082, 17.402], [-7.092, -4.755, 17.464], [-3.137, -2.371, 17.387], [-10.994, -11.98, 17.691], [-8.485, -2.383, 18.599], [-8.303, -12.062, 18.802], [-4.462, -9.552, 18.573], [-8.422, -7.214, 18.515], [-4.413, -4.762, 18.556], [-5.646, -11.934, 19.55], [-9.73, -9.643, 19.523], [-5.718, -7.137, 19.787], [-1.768, -4.859, 19.371], [-5.801, -2.398, 19.505], [-7.143, -4.84, 20.255], [-3.006, -2.408, 20.432], [-11.0, -11.936, 20.503], [-7.084, -9.476, 20.271], [-3.036, -7.256, 20.294]]}}, {"contact_face": "(110)", "contact_strains_percent": [4.1, -1.9], "area_angstrom2": 96.1, "formula": "Ga22In24P54Sc34Zn29", "electron_barrier_eV": 0.54, "hole_barrier_eV": 1.19, "interface_energy_J_per_m2": -0.72, "rough_electron_barriers_at_the_semiconductors_upper_and_lower_faces_from_the_field_in_its_middle_eV": [0.33, 0.75], "k_mesh": [4, 2, 1], "largest_force_eV_per_angstrom": 0.079, "relaxation_settled": true, "thickest_mixed_layer_angstrom": 2.8, "contact_atoms": 63, "contact_atoms_over_3.6_angstrom_from_the_semiconductors": 25, "structure_from_the_learned_potential": {"lattice_angstrom": [[8.004, 0.0, 0.0], [0.0, 12.006, 0.0], [-0.838, 1.926, 35.526]], "species": ["Zn", "Zn", "Zn", "Zn", "Sc", "Sc", "Zn", "Zn", "Sc", "Sc", "Sc", "Sc", "Zn", "P", "P", "P", "P", "Sc", "Zn", "Sc", "P", "Sc", "In", "P", "Sc", "Sc", "Sc", "In", "In", "In", "In", "In", "P", "P", "P", "P", "P", "P", "Ga", "Ga", "Ga", "Ga", "Ga", "Ga", "P", "P", "P", "P", "P", "P", "In", "In", "In", "In", "In", "In", "P", "P", "P", "P", "P", "P", "Ga", "Ga", "Ga", "Ga", "Ga", "Ga", "P", "P", "P", "P", "P", "P", "In", "In", "In", "In", "In", "In", "P", "P", "P", "P", "P", "P", "Ga", "Ga", "Ga", "Ga", "Ga", "Ga", "P", "P", "P", "P", "P", "P", "In", "In", "In", "In", "In", "In", "P", "P", "P", "P", "P", "P", "Ga", "Ga", "Sc", "Ga", "Ga", "Sc", "Sc", "Sc", "Zn", "Zn", "Zn", "P", "P", "P", "P", "P", "P", "Sc", "Sc", "Sc", "Sc", "Sc", "Zn", "Zn", "Zn", "Zn", "Sc", "Zn", "Zn", "Sc", "Zn", "Sc", "Zn", "Sc", "Zn", "Sc", "Zn", "Sc", "Zn", "Sc", "Zn", "Sc", "Zn", "Sc", "Zn", "Sc", "Zn", "Sc", "Zn", "Sc", "Zn", "Sc", "Zn"], "cartesian_positions_angstrom": [[1.882, 7.374, -15.102], [7.638, 3.532, -14.898], [4.743, 12.271, -14.946], [4.962, 5.393, -15.025], [7.661, 0.402, -14.658], [2.378, 10.441, -14.884], [7.704, 9.135, -14.568], [2.419, 1.514, -14.838], [2.323, 4.745, -14.193], [4.645, 8.097, -14.474], [7.416, 6.19, -13.974], [5.154, 2.924, -13.724], [5.758, 10.434, -13.55], [5.956, 0.663, -12.792], [2.784, 2.644, -12.746], [3.583, 9.714, -12.665], [4.477, 6.219, -12.644], [1.885, 7.728, -12.433], [0.829, 10.763, -12.564], [0.207, 2.834, -12.202], [0.945, 5.314, -11.918], [3.404, 0.234, -12.152], [7.045, 8.645, -11.799], [5.915, 3.498, -11.236], [3.509, 4.468, -11.018], [6.666, 5.82, -10.584], [4.309, 8.25, -10.565], [1.712, 10.075, -9.979], [1.889, 1.418, -9.83], [6.128, 10.642, -9.852], [6.025, 1.461, -9.686], [1.807, 6.762, -9.624], [4.219, 5.982, -8.717], [3.949, 9.957, -8.484], [3.928, 1.99, -8.349], [8.017, 1.989, -8.21], [7.822, 6.063, -8.279], [7.957, 10.068, -8.166], [0.03, 0.018, -6.884], [0.06, 4.057, -7.012], [-0.076, 8.034, -6.951], [3.979, 11.991, -7.035], [4.06, 4.047, -7.109], [3.994, 7.962, -7.128], [5.97, -0.004, -5.702], [6.03, 4.011, -5.745], [5.921, 8.001, -5.71], [2.044, 11.994, -5.668], [2.071, 4.032, -5.747], [2.002, 7.986, -5.757], [6.003, 10.005, -4.164], [6.003, 2.001, -4.164], [6.003, 6.003, -4.164], [2.001, 10.005, -4.164], [2.001, 2.001, -4.164], [2.001, 6.003, -4.164], [8.004, 10.005, -2.616], [0.0, 2.001, -2.616], [0.0, 6.003, -2.616], [4.002, 10.005, -2.616], [4.002, 2.001, -2.616], [4.002, 6.003, -2.616], [0.0, 0.0, -1.308], [0.0, 4.002, -1.308], [0.0, 8.004, -1.308], [4.002, 12.006, -1.308], [4.002, 4.002, -1.308], [4.002, 8.004, -1.308], [6.003, 0.0, 0.0], [6.003, 4.002, 0.0], [6.003, 8.004, 0.0], [2.001, 12.006, 0.0], [2.001, 4.002, 0.0], [2.001, 8.004, 0.0], [6.003, 10.005, 1.549], [6.003, 2.001, 1.549], [6.003, 6.003, 1.549], [2.001, 10.005, 1.549], [2.001, 2.001, 1.549], [2.001, 6.003, 1.549], [8.004, 10.005, 3.098], [0.0, 2.001, 3.098], [0.0, 6.003, 3.098], [4.002, 10.005, 3.098], [4.002, 2.001, 3.098], [4.002, 6.003, 3.098], [0.0, 0.0, 4.406], [0.0, 4.002, 4.406], [0.0, 8.004, 4.406], [4.002, 12.006, 4.406], [4.002, 4.002, 4.406], [4.002, 8.004, 4.406], [5.974, -0.024, 5.753], [6.021, 3.973, 5.744], [6.017, 7.96, 5.701], [2.003, 12.068, 5.731], [2.004, 4.001, 5.71], [1.991, 8.025, 5.714], [5.852, 9.933, 7.246], [1.983, 5.997, 7.217], [2.001, 10.058, 7.227], [6.163, 5.987, 7.277], [1.979, 2.057, 7.302], [5.89, 1.976, 7.305], [4.073, 6.08, 8.661], [7.919, 9.732, 8.758], [7.955, 1.913, 8.824], [0.1, 5.921, 9.076], [3.918, 9.794, 9.065], [3.932, 2.047, 8.971], [3.44, 11.92, 10.014], [0.372, 11.76, 9.794], [1.818, 7.865, 9.932], [7.94, 3.825, 10.276], [4.918, 7.465, 10.424], [3.73, 4.344, 10.51], [6.252, 9.87, 11.011], [1.584, 1.158, 11.696], [7.234, 6.77, 11.398], [4.758, 1.772, 11.582], [2.119, 10.477, 11.682], [5.977, 4.034, 11.654], [7.09, 0.223, 11.897], [3.156, 6.606, 11.777], [0.495, 8.77, 11.961], [1.689, 3.709, 11.915], [4.247, 10.021, 12.801], [5.2, 6.031, 13.304], [2.515, 8.287, 13.65], [7.864, 4.318, 13.578], [5.226, 0.186, 13.717], [-0.11, 10.394, 13.874], [2.508, 11.44, 14.029], [7.789, 7.198, 13.934], [5.389, 3.098, 13.93], [2.523, 5.336, 13.884], [2.713, 2.422, 14.066], [-0.166, 1.381, 14.1], [5.588, 8.734, 14.168], [3.969, 4.388, 16.176], [6.63, 5.352, 15.933], [4.216, 10.176, 16.183], [6.61, 11.607, 16.138], [1.372, 6.283, 16.209], [4.138, 7.27, 15.892], [6.513, 2.416, 16.317], [1.126, 3.437, 16.065], [1.341, 0.361, 16.237], [4.07, 1.044, 16.198], [6.861, 8.235, 16.414], [1.464, 9.465, 16.054], [2.594, 2.417, 18.272], [5.248, 3.461, 18.766], [2.607, 8.237, 18.324], [5.375, 9.175, 18.832], [-0.007, 4.423, 18.446], [2.708, 5.275, 18.933], [5.181, 0.287, 18.76], [-0.103, 1.338, 18.458], [-0.141, 10.443, 18.364], [2.671, 11.07, 18.417], [5.317, 6.28, 18.396], [-0.065, 7.341, 18.931]]}, "structure_relaxed_in_r2scan": {"lattice_angstrom": [[8.004, 0.0, 0.0], [0.0, 12.006, 0.0], [-0.796, 1.935, 35.525]], "species": ["Zn", "Zn", "Zn", "Zn", "Sc", "Sc", "Zn", "Zn", "Sc", "Sc", "Sc", "Sc", "Zn", "P", "P", "P", "P", "Sc", "Zn", "Sc", "P", "Sc", "In", "P", "Sc", "Sc", "Sc", "In", "In", "In", "In", "In", "P", "P", "P", "P", "P", "P", "Ga", "Ga", "Ga", "Ga", "Ga", "Ga", "P", "P", "P", "P", "P", "P", "In", "In", "In", "In", "In", "In", "P", "P", "P", "P", "P", "P", "Ga", "Ga", "Ga", "Ga", "Ga", "Ga", "P", "P", "P", "P", "P", "P", "In", "In", "In", "In", "In", "In", "P", "P", "P", "P", "P", "P", "Ga", "Ga", "Ga", "Ga", "Ga", "Ga", "P", "P", "P", "P", "P", "P", "In", "In", "In", "In", "In", "In", "P", "P", "P", "P", "P", "P", "Ga", "Ga", "Sc", "Ga", "Ga", "Sc", "Sc", "Sc", "Zn", "Zn", "Zn", "P", "P", "P", "P", "P", "P", "Sc", "Sc", "Sc", "Sc", "Sc", "Zn", "Zn", "Zn", "Zn", "Sc", "Zn", "Zn", "Sc", "Zn", "Sc", "Zn", "Sc", "Zn", "Sc", "Zn", "Sc", "Zn", "Sc", "Zn", "Sc", "Zn", "Sc", "Zn", "Sc", "Zn", "Sc", "Zn", "Sc", "Zn", "Sc", "Zn"], "cartesian_positions_angstrom": [[1.874, 7.383, -15.117], [7.614, 3.584, -14.896], [4.731, 12.214, -14.947], [4.996, 5.391, -15.004], [7.659, 0.387, -14.69], [2.36, 10.465, -14.919], [7.706, 9.104, -14.55], [2.43, 1.543, -14.882], [2.32, 4.813, -14.19], [4.6, 8.119, -14.511], [7.446, 6.214, -13.999], [5.155, 2.876, -13.785], [5.788, 10.385, -13.49], [5.935, 0.646, -12.835], [2.803, 2.694, -12.847], [3.555, 9.769, -12.696], [4.505, 6.254, -12.666], [1.899, 7.744, -12.467], [0.824, 10.709, -12.582], [0.251, 2.829, -12.216], [0.954, 5.327, -11.919], [3.346, 0.308, -12.142], [7.104, 8.631, -11.739], [5.919, 3.509, -11.275], [3.512, 4.498, -11.066], [6.666, 5.819, -10.565], [4.354, 8.268, -10.66], [1.757, 10.216, -9.996], [1.826, 1.489, -9.846], [6.123, 10.66, -9.853], [5.998, 1.497, -9.68], [1.838, 6.819, -9.666], [4.219, 5.962, -8.698], [3.956, 9.937, -8.474], [3.889, 1.973, -8.34], [7.995, 1.982, -8.174], [7.873, 6.068, -8.285], [7.973, 10.064, -8.174], [0.012, 0.008, -6.883], [0.065, 4.051, -7.01], [-0.068, 8.032, -6.963], [3.971, 11.974, -7.045], [4.055, 4.031, -7.115], [4.006, 7.948, -7.133], [5.955, -0.009, -5.69], [6.03, 4.012, -5.735], [5.934, 7.998, -5.702], [2.032, 11.995, -5.662], [2.071, 4.028, -5.73], [2.007, 7.987, -5.746], [6.003, 10.005, -4.164], [6.003, 2.001, -4.164], [6.003, 6.003, -4.164], [2.001, 10.005, -4.164], [2.001, 2.001, -4.164], [2.001, 6.003, -4.164], [8.004, 10.005, -2.616], [0.0, 2.001, -2.616], [0.0, 6.003, -2.616], [4.002, 10.005, -2.616], [4.002, 2.001, -2.616], [4.002, 6.003, -2.616], [0.0, 0.0, -1.308], [0.0, 4.002, -1.308], [0.0, 8.004, -1.308], [4.002, 12.006, -1.308], [4.002, 4.002, -1.308], [4.002, 8.004, -1.308], [6.003, 0.0, 0.0], [6.003, 4.002, 0.0], [6.003, 8.004, 0.0], [2.001, 12.006, 0.0], [2.001, 4.002, 0.0], [2.001, 8.004, 0.0], [6.003, 10.005, 1.549], [6.003, 2.001, 1.549], [6.003, 6.003, 1.549], [2.001, 10.005, 1.549], [2.001, 2.001, 1.549], [2.001, 6.003, 1.549], [8.004, 10.005, 3.098], [0.0, 2.001, 3.098], [0.0, 6.003, 3.098], [4.002, 10.005, 3.098], [4.002, 2.001, 3.098], [4.002, 6.003, 3.098], [0.0, 0.0, 4.406], [0.0, 4.002, 4.406], [0.0, 8.004, 4.406], [4.002, 12.006, 4.406], [4.002, 4.002, 4.406], [4.002, 8.004, 4.406], [5.966, -0.02, 5.749], [6.009, 3.982, 5.718], [6.019, 7.962, 5.706], [1.998, 12.07, 5.722], [2.0, 4.014, 5.699], [1.985, 8.024, 5.714], [5.882, 9.941, 7.272], [1.994, 5.995, 7.242], [1.978, 10.062, 7.238], [6.165, 5.973, 7.292], [1.96, 2.072, 7.304], [5.829, 1.996, 7.301], [4.082, 6.06, 8.679], [7.93, 9.806, 8.8], [7.888, 1.983, 8.753], [0.099, 5.924, 9.061], [3.894, 9.777, 8.992], [3.894, 2.006, 8.989], [3.336, 11.841, 9.99], [0.381, 11.898, 9.758], [1.829, 7.866, 9.973], [7.966, 3.821, 10.246], [4.885, 7.486, 10.43], [3.755, 4.298, 10.543], [6.285, 9.863, 11.036], [1.703, 1.063, 11.761], [7.178, 6.766, 11.372], [4.833, 1.739, 11.542], [2.134, 10.403, 11.757], [6.019, 4.062, 11.645], [7.103, 0.206, 11.912], [3.157, 6.577, 11.79], [0.489, 8.727, 12.002], [1.692, 3.652, 11.884], [4.289, 10.008, 12.808], [5.194, 5.997, 13.319], [2.528, 8.235, 13.69], [7.889, 4.282, 13.549], [5.223, 0.214, 13.737], [-0.112, 10.373, 13.914], [2.538, 11.374, 14.066], [7.787, 7.16, 13.944], [5.389, 3.148, 13.909], [2.503, 5.319, 13.861], [2.736, 2.423, 14.072], [-0.149, 1.396, 14.1], [5.578, 8.695, 14.159], [3.949, 4.418, 16.158], [6.643, 5.346, 15.885], [4.275, 10.16, 16.204], [6.612, 11.683, 16.183], [1.377, 6.3, 16.21], [4.148, 7.281, 15.899], [6.474, 2.457, 16.304], [1.115, 3.44, 16.066], [1.354, 0.363, 16.247], [4.085, 1.015, 16.222], [6.892, 8.254, 16.418], [1.518, 9.51, 16.081], [2.604, 2.436, 18.246], [5.231, 3.445, 18.746], [2.656, 8.256, 18.331], [5.432, 9.156, 18.87], [-0.002, 4.455, 18.423], [2.734, 5.287, 18.909], [5.198, 0.257, 18.784], [-0.115, 1.348, 18.4], [-0.124, 10.465, 18.363], [2.666, 11.087, 18.37], [5.347, 6.273, 18.38], [-0.037, 7.368, 18.93]]}}, {"contact_face": "(110)", "contact_strains_percent": [4.1, -1.9], "area_angstrom2": 96.1, "formula": "Ga24In24P55Sc37Zn31", "electron_barrier_eV": 0.71, "hole_barrier_eV": 1.03, "interface_energy_J_per_m2": -0.69, "rough_electron_barriers_at_the_semiconductors_upper_and_lower_faces_from_the_field_in_its_middle_eV": [0.48, 0.93], "k_mesh": [6, 2, 1], "largest_force_eV_per_angstrom": 0.06, "relaxation_settled": true, "thickest_mixed_layer_angstrom": 2.0, "contact_atoms": 68, "contact_atoms_over_3.6_angstrom_from_the_semiconductors": 28, "structure_from_the_learned_potential": {"lattice_angstrom": [[4.002, 4.002, 0.0], [-12.006, 12.006, 0.0], [3.697, -5.492, 37.558]], "species": ["Zn", "Zn", "Zn", "Zn", "Zn", "Sc", "Sc", "Zn", "Sc", "Sc", "Sc", "Sc", "P", "Zn", "P", "Zn", "P", "P", "Sc", "Sc", "Sc", "Sc", "Sc", "Zn", "Sc", "Sc", "P", "P", "In", "In", "In", "In", "In", "In", "P", "P", "P", "P", "P", "P", "Ga", "Ga", "Ga", "Ga", "Ga", "Ga", "P", "P", "P", "P", "P", "P", "In", "In", "In", "In", "In", "In", "P", "P", "P", "P", "P", "P", "Ga", "Ga", "Ga", "Ga", "Ga", "Ga", "P", "P", "P", "P", "P", "P", "In", "In", "In", "In", "In", "In", "P", "P", "P", "P", "P", "P", "Ga", "Ga", "Ga", "Ga", "Ga", "Ga", "P", "P", "P", "P", "P", "P", "In", "In", "In", "In", "In", "In", "P", "P", "P", "P", "P", "P", "Ga", "Ga", "Ga", "Ga", "Ga", "Ga", "Sc", "Sc", "P", "P", "P", "Sc", "Sc", "P", "Zn", "Zn", "Sc", "P", "Sc", "P", "P", "Zn", "Zn", "Sc", "Sc", "Sc", "Zn", "Sc", "Zn", "Zn", "Sc", "Zn", "Sc", "Zn", "Zn", "Sc", "Zn", "Sc", "Zn", "Sc", "Zn", "Sc", "Zn", "Sc", "Zn", "Sc", "Zn", "Sc", "Zn", "Sc", "Zn", "Sc", "Zn", "Sc", "Zn", "Sc", "Zn", "Sc", "Zn"], "cartesian_positions_angstrom": [[-1.77, 4.197, -15.716], [2.309, 3.108, -15.569], [-6.781, 14.669, -15.526], [-0.54, 8.602, -15.558], [-7.14, 9.863, -15.516], [-8.586, 12.426, -15.443], [-2.824, 6.926, -15.477], [-4.254, 9.404, -15.662], [-6.191, 7.16, -15.124], [-5.286, 12.097, -15.51], [0.032, 1.281, -15.216], [0.665, 5.828, -15.226], [-10.358, 12.1, -13.469], [-0.669, 3.463, -13.711], [-0.859, 7.028, -13.571], [1.774, 4.121, -13.44], [-4.524, 7.245, -13.106], [-6.771, 12.032, -13.34], [-5.34, 9.864, -13.105], [-3.008, 5.093, -13.011], [-8.729, 10.09, -12.877], [-8.139, 14.176, -12.731], [-2.394, 8.742, -12.637], [-2.962, 11.574, -12.145], [0.238, 1.654, -11.853], [0.202, 5.6, -11.643], [-1.654, 3.606, -11.42], [2.285, 3.758, -11.184], [-2.301, 6.759, -10.129], [-6.125, 9.666, -10.103], [-10.024, 10.302, -10.075], [-2.184, 9.916, -9.942], [-9.738, 13.418, -9.717], [-1.848, 1.942, -9.392], [-0.168, 6.005, -8.495], [-8.026, 10.008, -8.418], [0.244, 1.996, -8.158], [-4.091, 6.086, -8.418], [-7.829, 14.005, -8.228], [-4.158, 9.989, -8.366], [-8.056, 8.01, -7.077], [-7.901, 11.949, -7.015], [-4.036, 4.06, -7.129], [-4.07, 8.031, -7.012], [0.051, -0.041, -6.907], [-0.02, 4.077, -7.005], [-5.97, 11.997, -5.682], [-9.926, 11.997, -5.692], [-2.006, 8.002, -5.756], [-6.06, 7.996, -5.721], [1.995, 4.025, -5.709], [-2.044, 4.003, -5.759], [-6.003, 10.005, -4.164], [-10.005, 10.005, -4.164], [-2.001, 6.003, -4.164], [-6.003, 6.003, -4.164], [-10.005, 14.007, -4.164], [-2.001, 2.001, -4.164], [-4.002, 10.005, -2.616], [-8.004, 10.005, -2.616], [0.0, 6.003, -2.616], [-4.002, 6.003, -2.616], [-8.004, 14.007, -2.616], [0.0, 2.001, -2.616], [-8.004, 8.004, -1.308], [-8.004, 12.006, -1.308], [-4.002, 4.002, -1.308], [-4.002, 8.004, -1.308], [0.0, 0.0, -1.308], [0.0, 4.002, -1.308], [-6.003, 12.006, 0.0], [-10.005, 12.006, 0.0], [-2.001, 8.004, 0.0], [-6.003, 8.004, 0.0], [2.001, 4.002, 0.0], [-2.001, 4.002, 0.0], [-6.003, 10.005, 1.549], [-10.005, 10.005, 1.549], [-2.001, 6.003, 1.549], [-6.003, 6.003, 1.549], [-10.005, 14.007, 1.549], [-2.001, 2.001, 1.549], [-4.002, 10.005, 3.098], [-8.004, 10.005, 3.098], [0.0, 6.003, 3.098], [-4.002, 6.003, 3.098], [-8.004, 14.007, 3.098], [0.0, 2.001, 3.098], [-8.004, 8.004, 4.406], [-8.004, 12.006, 4.406], [-4.002, 4.002, 4.406], [-4.002, 8.004, 4.406], [0.0, 0.0, 4.406], [0.0, 4.002, 4.406], [-5.995, 12.01, 5.722], [-10.011, 12.051, 5.701], [-2.009, 7.966, 5.72], [-5.984, 7.969, 5.706], [2.006, 4.035, 5.708], [-2.021, 3.963, 5.766], [-6.029, 14.057, 7.208], [-5.922, 9.973, 7.217], [1.967, 2.052, 7.238], [-5.959, 5.967, 7.242], [-2.018, 5.987, 7.3], [1.94, 5.953, 7.36], [-7.974, 10.02, 8.682], [-8.028, 14.13, 8.786], [-3.929, 9.915, 8.83], [-0.096, 5.856, 8.938], [0.024, 2.125, 8.932], [-4.042, 5.841, 8.936], [-7.936, 12.042, 9.893], [-8.006, 8.02, 9.918], [-1.025, 4.012, 10.2], [3.805, 4.111, 10.277], [-3.658, 7.874, 10.292], [-3.598, 3.76, 10.368], [-5.675, 5.67, 11.125], [1.585, 2.628, 11.223], [-9.907, 11.998, 11.241], [-5.977, 12.106, 11.323], [-6.021, 8.259, 11.286], [-1.64, 1.694, 12.401], [-1.509, 6.835, 12.409], [-0.156, 4.382, 12.521], [-9.438, 10.106, 12.796], [-6.549, 10.164, 12.825], [-8.056, 12.615, 12.946], [-3.716, 5.334, 12.902], [-3.926, 11.64, 12.98], [-8.735, 15.146, 13.137], [-3.254, 9.045, 13.156], [-11.003, 12.834, 13.365], [-5.02, 7.424, 13.398], [1.158, 3.295, 14.661], [-2.031, 4.213, 14.656], [-1.319, 8.999, 14.948], [-5.995, 12.138, 15.106], [-8.021, 10.164, 15.204], [0.042, 6.163, 15.028], [-3.16, 6.855, 15.176], [-4.738, 9.514, 15.256], [-0.822, 1.38, 15.208], [-7.281, 14.75, 15.279], [-9.403, 12.772, 15.44], [-6.662, 7.568, 15.452], [1.628, 5.818, 17.356], [-0.362, 3.829, 17.124], [0.884, 1.175, 17.6], [2.754, 3.197, 17.168], [-1.558, 6.53, 17.366], [-3.558, 4.53, 17.178], [-4.385, 11.831, 17.548], [-6.377, 9.78, 17.541], [-4.891, 7.152, 17.541], [-2.885, 9.199, 17.362], [-7.669, 12.454, 17.534], [-9.642, 10.486, 17.557], [1.297, 3.533, 19.714], [-0.867, 1.633, 19.896], [-7.561, 14.824, 19.604], [-9.374, 12.672, 19.965], [-2.007, 4.186, 19.592], [0.102, 6.128, 19.838], [-4.546, 9.483, 19.719], [-6.616, 7.528, 19.919], [-1.252, 8.792, 19.72], [-3.242, 6.785, 19.768], [-8.006, 10.117, 19.9], [-6.029, 12.168, 19.947]]}, "structure_relaxed_in_r2scan": {"lattice_angstrom": [[4.002, 4.002, 0.0], [-12.006, 12.006, 0.0], [3.692, -5.468, 37.577]], "species": ["Zn", "Zn", "Zn", "Zn", "Zn", "Sc", "Sc", "Zn", "Sc", "Sc", "Sc", "Sc", "P", "Zn", "P", "Zn", "P", "P", "Sc", "Sc", "Sc", "Sc", "Sc", "Zn", "Sc", "Sc", "P", "P", "In", "In", "In", "In", "In", "In", "P", "P", "P", "P", "P", "P", "Ga", "Ga", "Ga", "Ga", "Ga", "Ga", "P", "P", "P", "P", "P", "P", "In", "In", "In", "In", "In", "In", "P", "P", "P", "P", "P", "P", "Ga", "Ga", "Ga", "Ga", "Ga", "Ga", "P", "P", "P", "P", "P", "P", "In", "In", "In", "In", "In", "In", "P", "P", "P", "P", "P", "P", "Ga", "Ga", "Ga", "Ga", "Ga", "Ga", "P", "P", "P", "P", "P", "P", "In", "In", "In", "In", "In", "In", "P", "P", "P", "P", "P", "P", "Ga", "Ga", "Ga", "Ga", "Ga", "Ga", "Sc", "Sc", "P", "P", "P", "Sc", "Sc", "P", "Zn", "Zn", "Sc", "P", "Sc", "P", "P", "Zn", "Zn", "Sc", "Sc", "Sc", "Zn", "Sc", "Zn", "Zn", "Sc", "Zn", "Sc", "Zn", "Zn", "Sc", "Zn", "Sc", "Zn", "Sc", "Zn", "Sc", "Zn", "Sc", "Zn", "Sc", "Zn", "Sc", "Zn", "Sc", "Zn", "Sc", "Zn", "Sc", "Zn", "Sc", "Zn", "Sc", "Zn"], "cartesian_positions_angstrom": [[-1.794, 4.159, -15.713], [2.333, 3.084, -15.543], [-6.762, 14.654, -15.544], [-0.536, 8.575, -15.571], [-7.142, 9.823, -15.543], [-8.57, 12.399, -15.454], [-2.818, 6.897, -15.485], [-4.238, 9.361, -15.598], [-6.203, 7.151, -15.174], [-5.253, 12.057, -15.514], [0.023, 1.267, -15.196], [0.63, 5.81, -15.202], [-10.356, 12.102, -13.465], [-0.677, 3.517, -13.674], [-0.872, 7.066, -13.57], [1.753, 4.083, -13.417], [-4.574, 7.245, -13.144], [-6.765, 12.101, -13.37], [-5.394, 9.858, -13.077], [-3.02, 5.083, -13.013], [-8.757, 10.119, -12.872], [-8.183, 14.206, -12.755], [-2.457, 8.712, -12.619], [-3.01, 11.548, -12.127], [0.234, 1.645, -11.854], [0.178, 5.62, -11.661], [-1.678, 3.594, -11.434], [2.284, 3.764, -11.167], [-2.266, 6.717, -10.128], [-6.09, 9.767, -10.127], [-10.014, 10.254, -10.07], [-2.158, 9.919, -9.933], [-9.732, 13.423, -9.718], [-1.855, 1.886, -9.421], [-0.165, 6.023, -8.48], [-8.009, 10.01, -8.406], [0.233, 1.982, -8.174], [-4.069, 6.104, -8.404], [-7.824, 13.99, -8.224], [-4.143, 9.994, -8.345], [-8.04, 8.003, -7.08], [-7.898, 11.94, -7.01], [-4.017, 4.067, -7.122], [-4.056, 8.045, -7.01], [0.047, -0.047, -6.916], [-0.022, 4.067, -7.018], [-5.963, 12.002, -5.672], [-9.928, 12.001, -5.687], [-1.996, 8.007, -5.742], [-6.05, 8.001, -5.712], [1.992, 4.021, -5.709], [-2.034, 4.005, -5.746], [-6.003, 10.005, -4.164], [-10.005, 10.005, -4.164], [-2.001, 6.003, -4.164], [-6.003, 6.003, -4.164], [-10.005, 14.007, -4.164], [-2.001, 2.001, -4.164], [-4.002, 10.005, -2.616], [-8.004, 10.005, -2.616], [0.0, 6.003, -2.616], [-4.002, 6.003, -2.616], [-8.004, 14.007, -2.616], [0.0, 2.001, -2.616], [-8.004, 8.004, -1.308], [-8.004, 12.006, -1.308], [-4.002, 4.002, -1.308], [-4.002, 8.004, -1.308], [0.0, 0.0, -1.308], [0.0, 4.002, -1.308], [-6.003, 12.006, 0.0], [-10.005, 12.006, 0.0], [-2.001, 8.004, 0.0], [-6.003, 8.004, 0.0], [2.001, 4.002, 0.0], [-2.001, 4.002, 0.0], [-6.003, 10.005, 1.549], [-10.005, 10.005, 1.549], [-2.001, 6.003, 1.549], [-6.003, 6.003, 1.549], [-10.005, 14.007, 1.549], [-2.001, 2.001, 1.549], [-4.002, 10.005, 3.098], [-8.004, 10.005, 3.098], [0.0, 6.003, 3.098], [-4.002, 6.003, 3.098], [-8.004, 14.007, 3.098], [0.0, 2.001, 3.098], [-8.004, 8.004, 4.406], [-8.004, 12.006, 4.406], [-4.002, 4.002, 4.406], [-4.002, 8.004, 4.406], [0.0, 0.0, 4.406], [0.0, 4.002, 4.406], [-6.0, 12.014, 5.712], [-10.012, 12.05, 5.697], [-2.007, 7.982, 5.714], [-5.985, 7.966, 5.706], [2.01, 4.027, 5.693], [-2.021, 3.965, 5.762], [-6.028, 14.054, 7.212], [-5.932, 9.976, 7.211], [1.968, 2.052, 7.244], [-5.942, 5.97, 7.275], [-2.008, 5.999, 7.293], [1.939, 5.943, 7.348], [-7.978, 10.018, 8.683], [-8.025, 14.128, 8.779], [-3.951, 9.918, 8.807], [-0.081, 5.846, 8.904], [0.024, 2.106, 8.912], [-4.004, 5.833, 8.948], [-7.95, 12.048, 9.891], [-7.995, 8.002, 9.915], [-1.032, 3.99, 10.152], [3.78, 4.123, 10.248], [-3.635, 7.878, 10.26], [-3.605, 3.71, 10.351], [-5.632, 5.663, 11.182], [1.575, 2.61, 11.233], [-9.916, 11.993, 11.231], [-5.979, 12.106, 11.303], [-6.016, 8.254, 11.269], [-1.658, 1.662, 12.46], [-1.464, 6.811, 12.392], [-0.169, 4.352, 12.473], [-9.44, 10.107, 12.744], [-6.555, 10.143, 12.767], [-8.034, 12.605, 12.92], [-3.712, 5.384, 12.968], [-3.954, 11.629, 12.957], [-8.728, 15.103, 13.173], [-3.264, 9.078, 13.191], [-11.01, 12.85, 13.364], [-5.057, 7.444, 13.431], [1.147, 3.338, 14.664], [-2.032, 4.218, 14.657], [-1.335, 9.001, 14.962], [-5.992, 12.158, 15.102], [-8.005, 10.175, 15.201], [-0.022, 6.231, 15.047], [-3.151, 6.814, 15.211], [-4.765, 9.532, 15.277], [-0.785, 1.415, 15.232], [-7.257, 14.732, 15.285], [-9.386, 12.764, 15.422], [-6.691, 7.588, 15.461], [1.622, 5.853, 17.361], [-0.358, 3.833, 17.132], [0.907, 1.176, 17.606], [2.765, 3.223, 17.208], [-1.548, 6.544, 17.406], [-3.538, 4.525, 17.182], [-4.401, 11.841, 17.571], [-6.379, 9.748, 17.551], [-4.902, 7.166, 17.562], [-2.903, 9.212, 17.415], [-7.646, 12.43, 17.543], [-9.646, 10.52, 17.546], [1.281, 3.559, 19.713], [-0.854, 1.622, 19.849], [-7.579, 14.794, 19.603], [-9.405, 12.654, 19.952], [-1.982, 4.217, 19.628], [0.127, 6.178, 19.854], [-4.542, 9.52, 19.738], [-6.607, 7.533, 19.917], [-1.243, 8.804, 19.728], [-3.235, 6.831, 19.786], [-8.011, 10.117, 19.907], [-6.038, 12.172, 20.014]]}}, {"contact_face": "(210)", "contact_strains_percent": [4.1, -6.9], "area_angstrom2": 96.1, "formula": "Ga24In24P55Sc38Zn32", "electron_barrier_eV": 0.85, "hole_barrier_eV": 0.89, "interface_energy_J_per_m2": -0.86, "rough_electron_barriers_at_the_semiconductors_upper_and_lower_faces_from_the_field_in_its_middle_eV": [0.96, 0.74], "depth_of_the_deepest_atom_whose_bonding_differs_from_the_bulks_angstrom": 4.0, "k_mesh": [4, 2, 1], "largest_force_eV_per_angstrom": 0.057, "relaxation_settled": true, "thickest_mixed_layer_angstrom": 3.9, "contact_atoms": 70, "contact_atoms_over_3.6_angstrom_from_the_semiconductors": 33, "structure_from_the_learned_potential": {"lattice_angstrom": [[-8.004, 0.0, 0.0], [-4.002, -12.006, 0.0], [1.111, -1.625, 37.367]], "species": ["Sc", "Sc", "Sc", "Zn", "Zn", "Zn", "Sc", "Zn", "Zn", "Sc", "Sc", "Sc", "Zn", "P", "P", "Zn", "Zn", "P", "P", "Sc", "Sc", "P", "Sc", "P", "Sc", "P", "Sc", "In", "In", "In", "In", "In", "In", "P", "P", "P", "P", "P", "P", "Ga", "Ga", "Ga", "Ga", "Ga", "Ga", "P", "P", "P", "P", "P", "P", "In", "In", "In", "In", "In", "In", "P", "P", "P", "P", "P", "P", "Ga", "Ga", "Ga", "Ga", "Ga", "Ga", "P", "P", "P", "P", "P", "P", "In", "In", "In", "In", "In", "In", "P", "P", "P", "P", "P", "P", "Ga", "Ga", "Ga", "Ga", "Ga", "Ga", "P", "P", "P", "P", "P", "P", "In", "In", "In", "In", "In", "In", "P", "P", "P", "P", "P", "P", "Ga", "Sc", "Ga", "Ga", "Sc", "Sc", "Ga", "Ga", "P", "Sc", "Ga", "P", "P", "Sc", "Sc", "P", "Sc", "P", "Zn", "Zn", "P", "Sc", "Zn", "Sc", "Sc", "Zn", "Zn", "Sc", "Zn", "Zn", "Zn", "Sc", "Sc", "Sc", "Zn", "Zn", "Zn", "Zn", "Sc", "Sc", "Sc", "Sc", "Zn", "Zn", "Zn", "Zn", "Sc", "Sc", "Sc", "Sc", "Zn", "Zn", "Zn", "Zn", "Sc", "Sc", "Sc", "Sc", "Zn", "Zn", "Zn", "Zn"], "cartesian_positions_angstrom": [[-2.957, -4.837, -15.718], [-4.16, -1.949, -15.601], [-8.918, -10.953, -15.228], [-5.588, -4.298, -15.086], [-6.961, -1.43, -14.919], [-3.768, -10.327, -14.838], [-9.528, -7.633, -14.9], [-4.33, -7.274, -14.869], [-6.863, -6.526, -14.898], [-8.304, -3.972, -14.238], [-1.616, -0.634, -13.929], [-6.451, -9.061, -13.662], [-3.031, -3.293, -13.421], [-4.118, -0.932, -13.187], [-8.994, -9.476, -13.036], [-2.485, -5.792, -12.959], [-5.664, -2.875, -13.036], [-8.055, -6.036, -12.737], [-4.722, -10.681, -12.599], [-5.36, -5.802, -12.59], [-10.392, -11.877, -12.437], [-7.946, -2.043, -12.546], [-3.381, -8.564, -12.23], [-5.718, -8.067, -11.155], [-8.286, -7.888, -10.953], [-5.374, -3.894, -10.842], [-7.964, -3.913, -10.713], [-2.851, -4.836, -10.454], [-2.122, -1.695, -10.017], [-5.936, -10.659, -9.941], [-10.123, -10.266, -9.851], [-5.905, -1.384, -9.75], [-5.91, -6.132, -9.38], [-8.289, -6.046, -8.614], [-7.994, -9.965, -8.44], [-8.032, -2.084, -8.434], [-4.063, -10.075, -8.26], [-3.962, -1.908, -8.224], [-3.762, -5.957, -8.224], [-8.007, -7.987, -7.1], [-8.065, -4.05, -7.093], [-3.948, -8.045, -6.993], [-4.03, -3.953, -6.968], [-7.986, -11.938, -6.98], [0.0, -0.053, -6.994], [-9.955, -8.015, -5.715], [-2.005, -4.0, -5.711], [-6.004, -7.982, -5.756], [-6.068, -4.017, -5.74], [-9.999, -12.009, -5.705], [-5.99, -12.001, -5.691], [-10.005, -10.005, -4.164], [-2.001, -6.003, -4.164], [-6.003, -10.005, -4.164], [-6.003, -6.003, -4.164], [-6.003, -2.001, -4.164], [-2.001, -2.001, -4.164], [-8.004, -10.005, -2.616], [-8.004, -6.003, -2.616], [-4.002, -10.005, -2.616], [-4.002, -6.003, -2.616], [-4.002, -2.001, -2.616], [-8.004, -2.001, -2.616], [-8.004, -8.004, -1.308], [-8.004, -4.002, -1.308], [-4.002, -8.004, -1.308], [-4.002, -4.002, -1.308], [-8.004, -12.006, -1.308], [0.0, 0.0, -1.308], [-10.005, -8.004, 0.0], [-2.001, -4.002, 0.0], [-6.003, -8.004, 0.0], [-6.003, -4.002, 0.0], [-10.005, -12.006, 0.0], [-6.003, -12.006, 0.0], [-10.005, -10.005, 1.549], [-2.001, -6.003, 1.549], [-6.003, -10.005, 1.549], [-6.003, -6.003, 1.549], [-6.003, -2.001, 1.549], [-2.001, -2.001, 1.549], [-8.004, -10.005, 3.098], [-8.004, -6.003, 3.098], [-4.002, -10.005, 3.098], [-4.002, -6.003, 3.098], [-4.002, -2.001, 3.098], [-8.004, -2.001, 3.098], [-8.004, -8.004, 4.406], [-8.004, -4.002, 4.406], [-4.002, -8.004, 4.406], [-4.002, -4.002, 4.406], [-8.004, -12.006, 4.406], [0.0, 0.0, 4.406], [-9.988, -8.049, 5.706], [-2.012, -3.927, 5.746], [-5.991, -8.039, 5.706], [-5.989, -3.908, 5.729], [-10.016, -12.056, 5.733], [-6.034, -12.076, 5.689], [-5.741, -5.966, 7.128], [-9.724, -6.008, 7.134], [-6.054, -10.088, 7.221], [-2.562, -1.94, 7.358], [-9.884, -10.046, 7.266], [-6.073, -2.004, 7.481], [-3.984, -10.209, 8.659], [-7.719, -6.01, 8.718], [-3.736, -6.143, 8.807], [-7.974, -10.211, 8.962], [-8.509, -2.088, 9.032], [-5.325, -3.216, 9.868], [-4.388, -8.222, 9.799], [-4.105, -0.74, 9.952], [-7.068, -7.954, 10.026], [-4.23, -12.019, 10.193], [-2.816, -3.928, 10.195], [-7.667, -4.054, 10.529], [-5.279, -5.539, 10.612], [-9.223, -6.593, 10.859], [-10.048, -12.024, 11.485], [-8.647, -9.594, 11.571], [-6.198, -11.288, 11.63], [-2.95, -8.376, 11.713], [-2.89, -1.914, 11.926], [-5.267, -3.192, 12.462], [-5.346, -7.516, 12.541], [-3.741, -5.295, 12.574], [-3.639, -10.533, 12.896], [-7.789, -3.487, 13.19], [-6.888, -1.175, 13.416], [-1.394, -0.909, 13.61], [-7.665, -7.563, 13.839], [-4.174, -0.323, 13.602], [-6.512, -10.036, 13.742], [-10.164, -6.98, 13.804], [-2.389, -3.532, 13.896], [-9.038, -9.667, 14.495], [-4.4, -5.614, 14.977], [-7.19, -5.262, 15.147], [-5.124, -2.559, 15.143], [-3.397, -9.029, 15.258], [-10.344, -11.727, 15.372], [-7.93, -2.254, 15.663], [-5.913, -8.222, 15.739], [-5.031, -11.317, 15.772], [-8.658, -7.648, 16.304], [-1.729, -4.877, 16.249], [-7.674, -10.837, 16.254], [-2.734, -1.562, 16.083], [-3.222, -7.046, 17.252], [-4.183, -3.962, 17.221], [-10.09, -10.018, 17.47], [-5.157, -1.005, 17.496], [-5.89, -6.3, 17.781], [-6.842, -3.549, 17.824], [-4.753, -9.539, 17.954], [-7.809, -0.429, 17.988], [-8.495, -5.879, 18.577], [-1.439, -2.827, 18.57], [-7.377, -8.888, 18.591], [-6.461, -11.884, 18.672], [-3.043, -5.194, 19.451], [-3.942, -2.203, 19.625], [-9.871, -8.469, 19.824], [-8.878, -11.082, 19.922], [-5.733, -4.667, 20.099], [-6.613, -1.664, 20.268], [-4.59, -7.652, 20.064], [-3.644, -10.7, 20.29], [-8.328, -3.995, 20.981], [-1.249, -1.024, 20.976], [-7.298, -7.093, 20.737], [-6.33, -10.211, 20.911]]}, "structure_relaxed_in_r2scan": {"lattice_angstrom": [[-8.004, 0.0, 0.0], [-4.002, -12.006, 0.0], [1.072, -1.67, 37.391]], "species": ["Sc", "Sc", "Sc", "Zn", "Zn", "Zn", "Sc", "Zn", "Zn", "Sc", "Sc", "Sc", "Zn", "P", "P", "Zn", "Zn", "P", "P", "Sc", "Sc", "P", "Sc", "P", "Sc", "P", "Sc", "In", "In", "In", "In", "In", "In", "P", "P", "P", "P", "P", "P", "Ga", "Ga", "Ga", "Ga", "Ga", "Ga", "P", "P", "P", "P", "P", "P", "In", "In", "In", "In", "In", "In", "P", "P", "P", "P", "P", "P", "Ga", "Ga", "Ga", "Ga", "Ga", "Ga", "P", "P", "P", "P", "P", "P", "In", "In", "In", "In", "In", "In", "P", "P", "P", "P", "P", "P", "Ga", "Ga", "Ga", "Ga", "Ga", "Ga", "P", "P", "P", "P", "P", "P", "In", "In", "In", "In", "In", "In", "P", "P", "P", "P", "P", "P", "Ga", "Sc", "Ga", "Ga", "Sc", "Sc", "Ga", "Ga", "P", "Sc", "Ga", "P", "P", "Sc", "Sc", "P", "Sc", "P", "Zn", "Zn", "P", "Sc", "Zn", "Sc", "Sc", "Zn", "Zn", "Sc", "Zn", "Zn", "Zn", "Sc", "Sc", "Sc", "Zn", "Zn", "Zn", "Zn", "Sc", "Sc", "Sc", "Sc", "Zn", "Zn", "Zn", "Zn", "Sc", "Sc", "Sc", "Sc", "Zn", "Zn", "Zn", "Zn", "Sc", "Sc", "Sc", "Sc", "Zn", "Zn", "Zn", "Zn"], "cartesian_positions_angstrom": [[-2.927, -4.776, -15.789], [-4.089, -1.934, -15.622], [-8.934, -10.955, -15.336], [-5.556, -4.272, -15.074], [-6.917, -1.381, -14.96], [-3.824, -10.415, -14.857], [-9.558, -7.624, -14.951], [-4.369, -7.205, -14.893], [-6.899, -6.512, -14.899], [-8.325, -3.872, -14.265], [-1.624, -0.67, -13.958], [-6.422, -9.105, -13.77], [-3.157, -3.395, -13.449], [-4.161, -0.92, -13.228], [-9.004, -9.488, -13.148], [-2.465, -5.816, -12.928], [-5.707, -2.833, -13.013], [-8.062, -5.934, -12.765], [-4.716, -10.696, -12.612], [-5.37, -5.787, -12.603], [-10.377, -11.806, -12.436], [-7.945, -1.997, -12.504], [-3.4, -8.592, -12.278], [-5.757, -8.065, -11.213], [-8.322, -7.841, -11.096], [-5.367, -3.894, -10.828], [-7.943, -3.976, -10.778], [-2.868, -4.726, -10.488], [-2.091, -1.677, -9.962], [-5.915, -10.697, -9.943], [-10.105, -10.164, -9.839], [-5.906, -1.322, -9.73], [-5.919, -6.156, -9.413], [-8.297, -6.026, -8.626], [-7.965, -10.006, -8.426], [-8.01, -2.058, -8.407], [-4.057, -10.077, -8.256], [-3.968, -1.932, -8.213], [-3.744, -5.977, -8.278], [-7.998, -8.005, -7.121], [-8.052, -4.045, -7.098], [-3.943, -8.036, -7.007], [-4.036, -3.994, -6.982], [-7.978, -11.956, -6.972], [0.003, -0.047, -6.981], [-9.95, -8.014, -5.723], [-2.006, -4.003, -5.717], [-5.999, -7.982, -5.761], [-6.063, -4.02, -5.736], [-9.996, -12.007, -5.696], [-5.988, -12.006, -5.678], [-10.005, -10.005, -4.164], [-2.001, -6.003, -4.164], [-6.003, -10.005, -4.164], [-6.003, -6.003, -4.164], [-6.003, -2.001, -4.164], [-2.001, -2.001, -4.164], [-8.004, -10.005, -2.616], [-8.004, -6.003, -2.616], [-4.002, -10.005, -2.616], [-4.002, -6.003, -2.616], [-4.002, -2.001, -2.616], [-8.004, -2.001, -2.616], [-8.004, -8.004, -1.308], [-8.004, -4.002, -1.308], [-4.002, -8.004, -1.308], [-4.002, -4.002, -1.308], [-8.004, -12.006, -1.308], [0.0, 0.0, -1.308], [-10.005, -8.004, 0.0], [-2.001, -4.002, 0.0], [-6.003, -8.004, 0.0], [-6.003, -4.002, 0.0], [-10.005, -12.006, 0.0], [-6.003, -12.006, 0.0], [-10.005, -10.005, 1.549], [-2.001, -6.003, 1.549], [-6.003, -10.005, 1.549], [-6.003, -6.003, 1.549], [-6.003, -2.001, 1.549], [-2.001, -2.001, 1.549], [-8.004, -10.005, 3.098], [-8.004, -6.003, 3.098], [-4.002, -10.005, 3.098], [-4.002, -6.003, 3.098], [-4.002, -2.001, 3.098], [-8.004, -2.001, 3.098], [-8.004, -8.004, 4.406], [-8.004, -4.002, 4.406], [-4.002, -8.004, 4.406], [-4.002, -4.002, 4.406], [-8.004, -12.006, 4.406], [0.0, 0.0, 4.406], [-9.991, -8.039, 5.699], [-2.008, -3.916, 5.745], [-5.995, -8.039, 5.717], [-5.998, -3.865, 5.736], [-10.011, -12.051, 5.722], [-6.031, -12.118, 5.694], [-5.784, -5.934, 7.108], [-9.754, -5.996, 7.134], [-6.046, -10.121, 7.199], [-2.58, -1.976, 7.419], [-9.897, -10.039, 7.254], [-6.112, -1.952, 7.537], [-3.987, -10.209, 8.641], [-7.766, -6.04, 8.729], [-3.801, -6.1, 8.753], [-7.97, -10.207, 8.937], [-8.484, -2.125, 9.07], [-5.399, -3.131, 9.894], [-4.366, -8.2, 9.741], [-4.094, -0.72, 9.94], [-7.031, -8.059, 9.893], [-4.237, -12.02, 10.178], [-2.882, -3.859, 10.2], [-7.694, -4.092, 10.555], [-5.297, -5.504, 10.594], [-8.888, -6.683, 11.111], [-10.081, -12.036, 11.501], [-8.636, -9.618, 11.594], [-6.186, -11.241, 11.593], [-2.962, -8.39, 11.667], [-2.903, -1.912, 11.937], [-5.274, -3.186, 12.474], [-5.366, -7.566, 12.504], [-3.812, -5.34, 12.608], [-3.624, -10.502, 12.935], [-7.808, -3.476, 13.222], [-6.941, -1.182, 13.434], [-1.449, -0.858, 13.635], [-7.669, -7.523, 13.818], [-4.227, -0.278, 13.513], [-6.478, -10.087, 13.745], [-10.191, -6.992, 13.782], [-2.432, -3.535, 13.88], [-9.033, -9.644, 14.483], [-4.375, -5.66, 15.015], [-7.189, -5.265, 15.159], [-5.14, -2.411, 15.134], [-3.4, -9.024, 15.276], [-10.326, -11.777, 15.42], [-7.961, -2.283, 15.726], [-5.945, -8.252, 15.737], [-5.019, -11.323, 15.811], [-8.668, -7.585, 16.311], [-1.781, -4.916, 16.25], [-7.676, -10.87, 16.214], [-2.792, -1.53, 16.038], [-3.221, -7.063, 17.303], [-4.256, -3.936, 17.167], [-10.074, -10.003, 17.462], [-5.103, -0.938, 17.584], [-5.886, -6.278, 17.743], [-6.866, -3.495, 17.931], [-4.721, -9.524, 17.962], [-7.763, -0.404, 17.976], [-8.465, -5.841, 18.564], [-1.489, -2.786, 18.557], [-7.369, -8.869, 18.539], [-6.407, -11.855, 18.684], [-3.022, -5.125, 19.39], [-4.013, -2.342, 19.609], [-9.831, -8.454, 19.785], [-8.802, -10.975, 19.897], [-5.697, -4.692, 20.1], [-6.652, -1.677, 20.25], [-4.594, -7.641, 20.059], [-3.549, -10.687, 20.28], [-8.294, -4.017, 20.901], [-1.204, -0.877, 21.093], [-7.322, -7.09, 20.75], [-6.296, -10.186, 20.88]]}}], "notes_on_the_results": {"notes": ["in cells 1, 2, 3 and 4 the two interfaces together are rich in the semiconductor's anions, as the search could choose among a face's endings and add atoms; a real contact with fewer to draw on could have another barrier", "in all of its cells the two crystals have mixed, so the interface isn't abrupt: the barrier there is that of the mixed layer found, and not of the contact's own crystal and face, and the interface energy includes the heat of that reaction, as far as this thin cell and short search let it go", "the search could add or remove atoms at the chemical potentials given, as if from a reservoir, and the interface energy includes what that gained; had the two crystals been their only source, with pure elements left over or the alloy's proportions shifted, the same cells would give −0.30 J/m², or less if those elements reacted in turn", "along (001) this ordered alloy is a stack of pure planes, and the search tried only three of each face's four endings, so which parent compound's layer meets the contact, and a surplus of up to a plane, may come from that limit or from only a slight preference"]}, "run_times": ["structure search with the learned potential PET-MAD, 6 runs (145 to 173 atoms): 623 to 1,144 s each on 16 vCPUs (AMD EPYC).", "r²SCAN relaxation in our DFT code, 4 runs (163 to 173 atoms): 137 to 249 s each on 16 vCPUs (AMD EPYC).", "r²SCAN single point in our DFT code (171 atoms): 1,362 s on 16 vCPUs (Intel Xeon).", "r²SCAN single point in our DFT code, 2 runs (163 to 173 atoms): 143 to 318 s each on 16 vCPUs (AMD EPYC, Intel Xeon).", "r²SCAN single point in our DFT code (171 atoms): 144 s on 60 vCPUs (Intel Xeon)."]}